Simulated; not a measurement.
{"formula": "LiBiO2", "space_group": "Ibam", "property": "spin–orbit splittings at the band edges", "method": {"name": "r²SCAN with spin–orbit coupling", "program": "dft", "known_error": "In our tests on 11 semiconductors with no atom heavier than tellurium, r²SCAN's split-off energies were typically 5% under the measured ones (in Carrier and Wei, arXiv:cond-mat/0403409), while its gaps are usually too narrow, and its spin splittings have had only one test against measurement (Sakano et al., arXiv:1205.3005)."}, "notes": ["The bands, and so the gap, were made self-consistent with spin–orbit coupling, with no atom moved.", "The crystal has an inversion, which with time reversal keeps every level twofold, so no band's spins are split.", "Coordinates of k are in the reciprocal axes of the conventional cell.", "The remaining notes are on the crystal's structure and ground state.", "Without spin–orbit coupling, a wide gap in r²SCAN+rVV10 of an oxide of Bi is typically within about 10% of the measured edge of absorption.", "With spin–orbit coupling a gap in r²SCAN+rVV10 is usually too narrow, so it needn't be nearer the real one than the gap without."], "values": {"r²SCAN_gap_without_the_coupling_eV": 2.59, "r²SCAN_gap_with_the_coupling_eV": 2.43, "valence_top_at": "near k = (0.51, 0.02, 0.37)", "conduction_bottom_at": "near k = (0.5, 0.5, 0.33)", "valence_spin_splitting_meV": 0, "valence_spin_splitting_coefficient_α_eV_Å": 0, "conduction_spin_splitting_meV": 0, "conduction_spin_splitting_coefficient_α_eV_Å": 0}, "structure": {"cell": {"a": 5.301, "b": 18.138, "c": 4.658}, "sites": [["Li", "8g", 0, 0.2488, 0.25], ["Bi", "8j", 0.2434, 0.0896, 0], ["O", "8j", 0.153, 0.9167, 0], ["O", "8j", 0.2462, 0.7021, 0]], "relaxed_in": "r²SCAN+rVV10", "starting_structure": "a calculated one from the Materials Project"}, "ground_state": {"method": "r²SCAN+rVV10", "program": "dft", "energy_above_hull_meV_per_atom": 0, "magnetic_order": "none"}, "notes_on_the_results": {"notes": ["Without the coupling, neither edge is a threefold level that lies clear of the other bands, so no split-off energy is given."]}, "run_times": {"this_property": ["r²SCAN single point, 2 runs (16 atoms): 13 s (48 k-points) and 17 s (160 k-points) on 4 vCPUs (AMD EPYC).", "r²SCAN single point with band energies (16 atoms, 48 k-points, bands at 80 k-points): 9 s on 16 vCPUs (AMD EPYC).", "r²SCAN single point with band energies, 3 runs (16 atoms, 48 k-points): from 10 s (bands at 15 k-points) to 23 s (bands at 40 k-points) on 4 vCPUs, summing to 49 s.", "r²SCAN+SOC single point with band energies (16 atoms, 48 k-points, with a search for the band edges over many further k-points): 13 s on 16 vCPUs (AMD EPYC).", "Together these used 11 vCPU-minutes."]}}